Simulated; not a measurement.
{"formula": "Na2(O2)Cl", "space_group": "C2/m", "property": "orbital make-up of the electronic states", "method": {"name": "r²SCAN, with Löwdin's projections of the states", "program": "our DFT code", "known_error": "In our tests on 61 crystals, our DFT code and VASP agreed within 0.05 eV on a centre and 1 point on a share nine times in ten, but another choice of orbitals often changes a share by 10 to 60% of itself, and typically moves a centre by 0.1 eV, or by 0.3 for an early metal's d and 0.7 for a metal's p."}, "notes": ["Our DFT code projects the states on free atoms' orbitals, made orthogonal by Löwdin's method, and our own script averages over energy, so counts and shares are approximate.", "A shell's centre is the mean energy of the middle 80% of its filled states, over all its element's atoms, and its marks are the means around their 10% and 90% points. Its count includes its share of the bonds, so a formally empty shell has one too.", "What a shell has below the lowest energy that is counted, as in the 2s bands of N, O and F, is left out, so its count can be short.", "Energies are from the valence-band top, and states are counted down to −12 eV. A shell may have gaps between its marks, so its centre is a mean and needn't be a level. Weight in a distant band can pull a mark far out, and the centre too.", "The shares of the highest filled and the lowest empty state are means over any states that are degenerate with them. Those within 0.3 eV can differ, since a flatter band nearby can outweigh that state.", "The rest of the states lies in shells that aren't named, such as most elements' outer s, or in no orbital, as between the atoms. Most metals' empty p shells aren't projected on, so their neighbours' counts and shares take in part of that weight.", "The remaining notes are on the crystal's structure and ground state.", "Where the moments lie on non-metals, the gap in r²SCAN can be far narrower than a hybrid functional's.", "r²SCAN can choose the wrong magnetic order, or give one to a crystal that really has none."], "caution": "The crystal's structure or ground state is in some doubt; see the notes after the results.", "structure": {"cell": {"a": 7.211, "b": 3.889, "c": 6.356, "beta": 108.13}, "sites": [["Na", "4i", 0.2516, 0, 0.7406], ["Cl", "2a", 0, 0, 0], ["O", "4i", 0.4039, 0, 0.4493]], "relaxed_in": "r²SCAN", "starting_structure": "a calculated one from the Alexandria database"}, "values": {"filled_shells": {"Cl 3p": {"electrons_per_atom": 5.8, "centre_eV": -3.33, "lower_mark_eV": -3.9, "upper_mark_eV": -2.9}, "O 2p": {"electrons_per_atom": 4.3, "centre_eV": -4.69, "lower_mark_eV": -7.2, "upper_mark_eV": -0.6}}, "shares_within_0.3_eV_of_the_valence_band_top_percent": {"O 2p": 98, "the rest": 2}, "shares_within_0.3_eV_of_the_conduction_band_bottom_percent": {"O 2p": 96, "the rest": 3}, "shares_of_the_highest_filled_state_percent": {"O 2p": 99, "the rest": 1}, "shares_of_the_lowest_empty_state_percent": {"O 2p": 96, "the rest": 4}, "other_spins_edge_below_the_valence_band_top_eV": 0.54, "other_spins_edge_above_the_conduction_band_bottom_eV": 3.57, "top_and_bottom_have_opposite_spins": false}, "ground_state": {"method": "r²SCAN", "program": "our DFT code", "energy_above_hull_meV_per_atom": 7, "magnetic_order": "ferromagnetic", "kind_of_order_is_decided_in_this_method": false}, "notes_on_the_results": {"notes": ["The remaining notes are on the crystal's structure and ground state.", "The magnetic order is undecided, since the lowest states are too close to rank with confidence."]}, "run_times": {"this_property": ["Our DFT code, r²SCAN single point with density of states (5 atoms, 405 k-points, 2,304-point k-mesh for the density of states, spin-polarised): 25 s on 16 vCPUs (Intel Xeon)."]}}